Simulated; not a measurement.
{"formula": "ZrTi2N", "space_group": "Cmmm", "property": "phonon-limited electrical resistivity", "method": {"name": "Harmonic phonons and their coupling to the electrons by linear response in r²SCAN, without spin–orbit coupling, and then the Boltzmann equation, whose result our own script scales to the converged plasma energy", "program": "dft", "known_error": "In our tests it gave 0.35 to 1.6 times the measured resistivities of 37 compounds, and typically 0.85 times."}, "notes": ["Zr and Ti are ordered here on sites with like surroundings, over which a real sample may mix them at random. The resistivity is the ordered model's. Scattering by disorder is left out, and can far outweigh the phonons', so the disordered alloy's may be many times higher.", "The mesh of phonons stands for a supercell 13 Å wide. The electrons' smearing of 0.4 eV, with which the phonons were calculated, can hide a weak charge-density wave. For the sums over the Fermi surface, the phonons and their coupling were interpolated onto a much denser mesh.", "The resistivity that is given without an axis is the inverse of the conductivity's mean over directions, the mean free path is a mean too, and the plasma energy a root mean square.", "In our tests on 20 superconductors, λ in r²SCAN was typically 1.5 times the value inferred from experiment."], "caution": "Some of these results are doubtful; see the notes after them.", "values": {"resistivity_300K_microohm_cm": 20, "resistivity_by_axis_300K_microohm_cm": {"a": 32, "b": 18, "c": 16}, "resistivity_rise_300K_percent_per_K": 0.43, "resistivity_77K_microohm_cm": 1.8, "resistivity_of_8nm_wire_along_best_of_three_axes_300K_microohm_cm": 30, "current_weighted_mean_free_path_300K_nm": 9.8, "drude_lifetime_300K_fs": 19, "electronic_thermal_conductivity_by_wiedemann_franz_300K_W_per_m_K": 36, "plasma_energy_eV": 3.5, "plasma_energy_by_axis_eV": {"a": 2.7, "b": 3.6, "c": 4.1}, "root_mean_square_fermi_speed_1e6_m_per_s": 0.44, "states_of_both_spins_at_fermi_level_per_eV_per_atom": 0.37, "electron_phonon_coupling_lambda": 0.23, "transport_electron_phonon_coupling": 0.28, "phonon_energy_below_which_half_of_the_transport_coupling_lies_meV": 26, "phonon_energy_below_which_half_of_the_resistivity_at_77K_lies_meV": 21}, "structure": {"cell": {"a": 4.665, "b": 8.489, "c": 3.058}, "sites": [["Zr", "2a", 0, 0, 0], ["Ti", "4j", 0, 0.3394, 0.5], ["N", "2b", 0.5, 0, 0]], "relaxed_in": "r²SCAN", "starting_structure": "a calculated one, made by putting other elements into a structure from the Materials Project or the Crystallography Open Database and relaxing it with the learned potential PET-OMat"}, "ground_state": {"method": "r²SCAN", "program": "dft", "energy_above_hull_meV_per_atom": 0, "magnetic_order": "none"}, "notes_on_the_results": {"notes": ["In μΩ cm, the resistivity is 1207 times the transport coupling, λ_tr, over the square of the plasma energy in eV, times 0.85 for how fully 300 K excites the phonons, and times 0.88 for the rest: the current favours the states that scatter least, and the bands change within kT of the Fermi level. The rise with temperature and the value at 77 K are by Ziman's formula, which at 77 K lay 10 to 80% above the full Boltzmann equation in our tests.", "The wire is a square one along c, the best of three directions at right angles, whose walls scatter every electron diffusely. Wires in other directions may differ: in our two tests on cubic metals, they gave up to 7% more in NiAl, and about twice as much in ReO₃.", "The mean free path isn't scaled to the converged plasma energy, and its convergence with the mesh for the Fermi surface wasn't checked. With an eighth of the points on the mesh for the Fermi surface, the resistivity comes out 1% lower, and the wire's differs by 5%. The full mesh's density of states is within 3% of the converged one. The phonons' own mesh wasn't refined. At q = (0.5, 0.5, 0) and q = (0.5, 0.5, 0.5) in the reciprocal axes of the cell that is given, where a distortion would double the primitive cell, the phonons are merely interpolated, so an instability there could be missed."]}, "run_times": {"this_property": ["r²SCAN single point (4 atoms, 144 k-points): 5 s on 4 vCPUs (AMD EPYC).", "r²SCAN relaxation, 2 runs (4 atoms, 3 steps): 7 s (648 k-points) and 27 s (3,672 k-points) on 4 vCPUs.", "r²SCAN DFPT electron–phonon coupling with its ground state, Boltzmann resistivity and Eliashberg equations (4 atoms, 864 k-points, 32-point q-mesh, 16,384-point fine k- and q-mesh): 64 min on 60 vCPUs (Intel Xeon).", "Together these used 64 vCPU-hours."]}}